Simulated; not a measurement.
{"defect": "a dangling bond on Si, backed by three Si", "passivant": "NH₂", "place": "0.7 Å into the Si from interface 2, the lower (001) face of Si under HfO₂", "stack": "HfO₂ on Si(001)", "series": ["one dangling bond's passivants (at H124, a dangling bond on Si, backed by three Si) in a stack of HfO₂ on Si(001), by the passivant", "NH₂ on the dangling bonds in a stack of HfO₂ on Si(001)"], "model": "The clean cell has 237 atoms and is 10.9 × 10.9 Å in the plane. It repeats 17 Å of Si and 14 Å of amorphous HfO₂, with no vacuum. The cell is a periodic stack of 17 Å of Si(001), at its own r²SCAN lattice in the plane, and 14 Å of amorphous HfO₂, of about 10.0 g/cm³. The channel's two faces have 24 Si–O and 4 Si–H bonds, and 2 Si–Si between their own atoms. The film has just enough oxygen to close every shell. The learned potentials NEP89 and PET-MAD melted the film and cooled it over about 160 ps, with restraints that kept the faces' chosen bonds, the layers and a small dipole, and kept it from crystallising. It was chosen from several such quenches for a clean gap and a weak field in the channel, in r²SCAN. r²SCAN made and undid 24 defects in it, to let it settle, and relaxed its atoms and its period. A real interface has many local structures, and this is only one model.", "method": "Plane-wave PAW DFT in our DFT code, with waves that fade out about a cutoff of 510 eV and end at 561, the one k-point (¼, ¼, ¼) and 0.01 eV of Gaussian smearing. The meta-GGA r²SCAN and the screened hybrid HSE06 each relaxed all the atoms, at a fixed lattice. The learned potential PET-MAD, which knows no charge, relaxed 9 starts of the bare defect and 64 with the passivant, and proposed their forms. Rough neutral single points, and then the relaxed states' orbitals, suggested which charges could be stable with the Fermi level between about -1.6 and 2.7 eV on HSE06's scale below. No charge past ±4 was tried, nor past ±2 in a cell that differs from the clean one only by an O atom or an added H. r²SCAN relaxed the likeliest forms, and any that were built by rule, with the charge +1, 0 or −1 when bare and 0 with the passivant. In each charge that the passivated one held, it also relaxed any new form among the lowest two that another learned potential found from those forms and 32 or more distortions. For the passivated defect that search had two rounds, whose starts and forms are counted together, repeats included. The second had more and other distortions, and handed up to twice as many forms to r²SCAN. HSE06 relaxed the lowest of them, and further starts. Each charge's lowest state was then solved again with a free spin and a search for lower electronic states. A charge counts only if it stays at the defect, and its periodic images are removed by this study's own solution of Komsa and Pasquarello's model for layered dielectrics. The single points are only of the charges that HSE06 holds. So small a cell can't show a shallow level. A layer's band edges are calculated apart, in the same functional on a k-mesh, and lined up by the potential at its inner atoms. They are the bulk material's, and lack a thin layer's confinement, though a monolayer's are those of the lone sheet. A crystal's have r²SCAN's shift from spin–orbit coupling, which nothing else has, and a glass's lie in the tails of its bands. No energy has vibrations or temperature.", "known_errors": "Against 10 measured activation energies of H₂'s reaction with dangling bonds and of the H's loss, with zero-point terms, HSE06 was 0.35 eV off on average (16% of their size). That missed our marks, but beat predicting no change between like cases. The others' mean misses were: HISS 0.36 eV (17%), r²SCAN 0.39 eV (18%). At the Si and Ge of a channel, its barriers counted from H₂ in the gas were on average 0.33 eV too low (21%), and its energies to free an H atom 0.48 eV too high (18%). Some of the measured barriers count from H₂ dissolved in the oxide, which could move that first error by 0.1 eV (6%) either way. Those are all in Si, SiGe, SiC or SiO₂, and no other material's, passivant's or step's energy was checked. r²SCAN's anharmonic X–H stretches were on average 2.6% from 12 measured ones, some of them on free surfaces. That failed our check, as it did no better between like cases than predicting no change. Against 10 measured levels of dangling bonds at Si and SiC under SiO₂, HSE06 was 0.58 eV off on average (28% of the gap). That failed our check, as it did no better between like cases than predicting no change. On Si its +1/0 levels were on average 0.31 eV too low (28%), and its 0/−1 levels 0.13 eV too high (12%). On SiC those of a C adatom over a second-layer C, which may not be the measured centre, were 2.01 eV too high (62%). Against 46 measured levels of main-group defects in bulk crystals, placed in the middle of such stacks' channels, HSE06 gave a value for 43, and was 0.13 eV off on average (7% of the gap). That missed our marks, but beat predicting no change between like cases. Against 24 measured levels of transition metals placed likewise, HSE06 was 0.18 eV off on average (13% of the gap). That passed our check. Against 9 measured levels in insulators, which are less surely assigned, HSE06 gave a value for 7, and was 0.54 eV off on average (8% of the insulator's calculated gap), mostly too low. That missed our marks, but beat predicting no change between like cases. Against 36 measured valence offsets at insulators, HSE06 was 0.73 eV off on average (36% of their size), mostly too low. That missed our marks, but beat predicting no change between like cases. HSE06's isotropic hyperfine couplings were a median of 22% from 9 measured ones. That missed our marks, but beat predicting no change between like cases. This stack's HSE06 barrier for holes from Si into amorphous HfO₂, as a mean over its interfaces, is 0.20 eV (8%) under the median of 6 laboratories' measurements, which span 0.6 eV. This stack's HSE06 barrier for electrons from the valence edge of Si into amorphous HfO₂, as a mean over its interfaces, is 0.07 eV (2%) under one laboratory's measurement. A 4×4 k-mesh moved r²SCAN's formation energies of seven defects by up to 0.03 eV (about 1%) in a stack on Si that is 12 Å wide, and a Si vacancy's by 0.18 eV (about 5%) in one of 11 Å. The search for forms had one round unless the method says two, and it can miss a lower one, above all in a glass. After one round, a harder search put some charge over 0.1 eV lower in r²SCAN in 18 of 70 random defects, by 0.55 eV on average (19% of those formation energies) and up to 1.3. After two, a third round did so in 8 of 50 others, by 0.47 eV on average (23% of those formation energies) and up to 1.0. A state with fewer than two unpaired electrons had our DFT code's light search for lower electronic states, and its standard one lowered none of 180 such states. In 139 defects, VASP's r²SCAN levels on the same structures differed by 0.02 eV on average (0.8% of the first layer's HSE06 gap). In 73 cases drawn at random, a wider search from another seed found a passivated form over 0.1 eV lower in r²SCAN for 21, by up to 3.44 eV (74% of its binding energy). In 69 cases, VASP's r²SCAN binding energy on the same structures differed by 0.03 eV on average (0.5%).", "notes": ["The stack was built round an H atom at this site, so a larger passivant may have less room than one that was there as the insulator grew.", "In each charge the search preferred forms in which the passivant stays as a cap on that atom. One with other bonds can be lower.", "In HSE06 the passivant isn't only a cap, as it also bonds to other atoms: in charge 0, Hf169. Such a charge's energies aren't those of one bond.", "Bare: At a level outside the gap of Si, one of the two charges would in time give its carrier to those bands. It stays at the defect here, since this thin cell's gap is wider or its own atoms hold it.", "With the passivant: No other charge was run, as no form had an orbital at the defect that could take one in that range. This cell can't show a shallow level.", "With the passivant: The defect may have further levels in its own layer's wider gap, since a charge whose orbital lies in the bands of Si can't be kept on it here.", "With the passivant: In charge 0 it lies 0.7 Å into the amorphous HfO₂ from interface 2, the lower (001) face of Si under HfO₂."], "conventions": "Edges, levels and orbitals count from each functional's own valence edge of Si, where that layer comes nearest to the bare defect. A built-in field makes that edge vary with depth, which moves any energy that changes the charge. A binding energy is what it takes to remove the passivant, and a reaction energy is negative where passivation gives energy off. An energy at an edge or at mid-gap has the Fermi level there in Si, and each defect in its lowest held charge. Atoms keep their numbers in the clean stack, added ones follow those, and z runs across the layers. Each near atom is at its periodic image nearest the defect, so a bond may cross the cell's edge. An IAO charge is an atom's charge in our DFT code's intrinsic atomic orbitals.", "band_edges_eV": {"HSE06": {"Si": {"valence": 0.0, "conduction": 1.13}, "amorphous HfO₂": {"valence": -2.86, "conduction": 2.69}}, "HISS": {"Si": {"valence": 0.0, "conduction": 1.41}, "amorphous HfO₂": {"valence": -3.22, "conduction": 3.13}}, "TASK": {"Si": {"valence": 0.0, "conduction": 1.0}, "amorphous HfO₂": {"valence": -2.6, "conduction": 2.71}}, "r²SCAN": {"Si": {"valence": 0.0, "conduction": 0.76}, "amorphous HfO₂": {"valence": -2.33, "conduction": 2.11}}, "G₀W₀ from HSE06, in the bulk crystal, on HSE06's scale, with no like correction to the defect's levels": {"known_error": "G₀W₀'s edges aren't shown to be better than the hybrids'. It has no vertex terms or vibrations, its gap of Si is 1.41 eV, or 26% over the 1.12 measured at room temperature, and a start from r²SCAN made seven crystals' gaps 6 to 15% narrower.", "Si": {"valence": -0.55, "conduction": 0.86}}}, "binding_energy_eV": {"against a free NH₂ radical": {"with both in charge 0": {"HSE06": 4.76, "HISS": 4.93, "r²SCAN": 4.76}, "at the valence edge": {"HSE06": 4.76, "HISS": 4.89, "r²SCAN": 4.62}, "at mid-gap": {"HSE06": 4.24, "HISS": 4.53, "r²SCAN": 4.24}, "at the conduction edge": {"HSE06": 3.68, "HISS": 3.82, "r²SCAN": 3.86}}}, "reaction_energy_at_mid-gap_eV": {"exchanging atoms with N₂ molecules and H₂ molecules": {"HSE06": -2.76, "HISS": -3.17, "r²SCAN": -2.75}, "from NH₃, giving off 1/2 H₂": {"HSE06": -1.65, "HISS": -1.95, "r²SCAN": -1.77}}, "effect on the gap of Si": {"bare, it has a deep level in the gap; with the passivant, it is neutral across the gap": ["HSE06", "HISS"], "bare, it has the charge −1 across the gap, as a fixed charge or an ionised acceptor; with the passivant, it is neutral across the gap": ["r²SCAN"]}, "lowest_held_charges_as_the_Fermi_level_rises_through_that_gap": {"bare": {"HSE06": ["0", "−1"], "HISS": ["+1", "0", "−1"], "TASK": ["−1"], "r²SCAN": ["−1"]}, "passivated": {"HSE06": ["0"], "HISS": ["0"], "r²SCAN": ["0"]}}, "charge_transition_levels_eV": {"bare": {"+1/0": {"HSE06": -0.11, "HISS": 0.03, "TASK": -0.63, "r²SCAN": -0.42}, "0/−1": {"HSE06": 0.05, "HISS": 0.3, "TASK": -0.27, "r²SCAN": -0.15}}, "passivated": "No deep level was found."}, "agreement_of_the_functionals": {"spread_of_the_binding_energy_at_mid-gap": "0.29 eV, or 7% of HSE06's binding energy", "all_give_the_reaction_with_the_elements_one_sign": true, "all_give_one_effect_on_the_gap": false}, "bare_at_mid-gap_in_HSE06": [{"charge": "−1", "net_spin_moment_mu_B": 0, "atoms": [{"atom": "Si6", "bonds_angstrom": {"Si13": 2.354, "Si7": 2.422, "Si14": 2.428, "Hf169": 3.15}, "bond_angles_degrees": [94.8, 96.6, 100.1, 100.3, 104.0, 154.0], "iao_charge": -0.39, "iao_charge_in_the_clean_stack": 0.05}], "new_bonds_angstrom": {"Si6–Hf169": 3.15}, "largest_move_of_a_host_atom_angstrom": {"within 5 Å": 0.42, "beyond": 0.15}, "localised_orbitals": [{"eV": -0.51, "spin": "both", "filling": 1.0, "share_on_the_near_atoms": 0.55, "largest_shares": {"Si6": 0.22, "Si7": 0.06, "Si13": 0.05, "Si21": 0.04}}], "included_correction_for_periodic_images_eV": 0.03}], "passivated_in_HSE06": [{"charge": "0", "net_spin_moment_mu_B": 0, "atoms": [{"atom": "N238", "bonds_angstrom": {"H240": 1.02, "H239": 1.031, "Si6": 1.804, "Hf169": 2.377}, "bond_angles_degrees": [98.1, 100.5, 105.8, 110.8, 112.0, 127.3], "iao_charge": -0.88}, {"atom": "H239", "bonds_angstrom": {"N238": 1.031}, "iao_charge": 0.31}, {"atom": "H240", "bonds_angstrom": {"N238": 1.02}, "iao_charge": 0.33}, {"atom": "Si6", "bonds_angstrom": {"N238": 1.804, "Si13": 2.321, "Si14": 2.345, "Si7": 2.408}, "bond_angles_degrees": [104.6, 105.3, 106.5, 109.5, 112.5, 118.0], "iao_charge": 0.35, "iao_charge_in_the_clean_stack": 0.05}], "new_bonds_angstrom": {"Si6–N238": 1.8, "Hf169–N238": 2.38, "N238–H239": 1.03, "N238–H240": 1.02}, "largest_move_of_a_host_atom_angstrom": {"within 5 Å": 0.15, "beyond": 0.05}, "included_correction_for_periodic_images_eV": 0.0, "near_atoms_angstrom": {"N238": [-0.2, -0.14, -0.27], "H240": [0.51, -0.86, -0.35], "H239": [0.13, 0.65, -0.84], "Si6": [-0.43, 0.35, 1.46], "Hf169": [-1.82, -1.1, -1.72], "O137": [0.31, 1.98, -2.25], "O225": [-0.45, -0.61, -3.1], "Si14": [1.41, 1.22, 2.61], "O125": [-2.06, 2.49, -0.2], "Si13": [-1.37, -1.49, 2.53], "Si7": [-2.04, 2.14, 1.38], "O152": [-0.54, -2.72, -1.85], "O121": [2.26, 2.79, -0.09], "O158": [-2.79, 0.66, -2.27], "Hf147": [-1.67, 2.61, -2.13], "O123": [-3.05, -2.29, -0.35], "O119": [2.7, -2.9, -0.48], "Hf174": [2.62, 2.35, -1.99], "O167": [2.31, -1.78, -3.15], "Hf217": [0.3, 1.0, -4.19], "O187": [2.27, 1.11, -3.65], "Si24": [0.15, 2.67, 3.94], "Si21": [-2.69, -0.15, 3.94]}}], "hydrogen's_vibrations_in_r²SCAN": {"charge": "0", "stretches_with_only_that_bond's_atoms_moving_per_cm": [{"bond": "N238–H240", "length_angstrom": 1.023, "with_H": {"harmonic": 3415, "anharmonic_fundamental": 3265}, "with_D": {"harmonic": 2495, "anharmonic_fundamental": 2415}}]}, "binding_energy_in_a_second_code_eV": {"about": "r²SCAN single points on the same structures, against a free NH₂ radical, with both cells in charge 0 and no correction for their images.", "VASP 6.6.1": 4.8, "our DFT code": 4.76}, "run_times": ["r²SCAN relaxation in our DFT code, 9 runs (236 to 237 atoms): 109 to 339 s each on 16 vCPUs (AMD EPYC).", "search of the defect's forms with the learned potential PET-MAD, 3 runs (236 to 239 atoms): 213 to 421 s each on 16 vCPUs (AMD EPYC).", "r²SCAN single point with a search for lower states in our DFT code, 4 runs (236 to 237 atoms): 208 to 522 s each on 16 vCPUs (AMD EPYC).", "r²SCAN rough single points on the proposed forms in our DFT code, 3 runs (236 to 239 atoms): 82 to 314 s each on 16 vCPUs (AMD EPYC, Intel Xeon).", "HSE06 relaxation in our DFT code (237 atoms): 712 s on 16 vCPUs (AMD EPYC).", "HSE06 single point with a search for lower states in our DFT code, 4 runs (236 to 237 atoms): 941 to 1,194 s each on 32 vCPUs (AMD EPYC).", "HSE06 relaxation in our DFT code, 2 runs (236 atoms): 27 to 39 s each on one H200.", "HSE06 relaxation in our DFT code, 2 runs (236 to 239 atoms): 21 to 22 s each on one H100.", "HISS single point with a search for lower states in our DFT code, 2 runs (236 atoms): 73 to 99 s each on one H200.", "HISS single point with a search for lower states in our DFT code (237 atoms): 1,365 s on 32 vCPUs (AMD EPYC).", "HISS single point with a search for lower states in our DFT code, 2 runs (236 to 239 atoms): 79 to 96 s each on one H100.", "TASK single point with a search for lower states in our DFT code, 4 runs (236 to 237 atoms): 240 to 563 s each on 16 vCPUs (AMD EPYC).", "r²SCAN relaxation in our DFT code, 6 runs (239 atoms): 13 to 17 s each on one H100.", "relaxations with a learned potential, and not DFT, 2 runs (239 atoms): 8 to 12 s each on one shared H100.", "r²SCAN single point with a search for lower states in our DFT code (239 atoms): 16 s on one H100.", "HSE06 single point with a search for lower states in our DFT code (239 atoms): 63 s on one H100.", "r²SCAN displacements of hydrogen in our DFT code (239 atoms): 571 s on 16 vCPUs (AMD EPYC 9755)."]}